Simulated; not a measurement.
{"formula": "ScTiAg4Al2", "space_group": "P4/mmm", "property": "relaxed structure and formation energy", "method": {"name": "r²SCAN", "program": "dft", "known_error": "On alloys and other crystals with few anions or none in our tests, it missed measured formation enthalpies by 0.05 eV per atom and volumes by 1.5% on average. Its competing phases and elements may have used any of our builds. Put on one zero, their energies agreed within 0.13 meV per atom in nine of ten, but about one magnetic run in fifty ended in another state."}, "notes": ["A learned potential took the relaxation's first steps, and DFT finished it. No distortion of lower symmetry was looked for, except any that an order of spins or orbitals brings, so the crystal may be unstable against one.", "The hull is built from a list of measured and predicted phases of these elements, in the same method. Most of those were relaxed by a learned potential and then loosely by DFT, which in a few left the potential's cell as it was.", "In our tests the cohesive energies of 22 transition metals missed by 0.4 eV per atom on average, and a compound carries its elements' errors in proportion.", "The states at the Fermi level are averaged over about 0.1 eV.", "A label such as Al1 counts that element's sites, in the structure's order.", "The formation energy is relative to hcp Sc (ferromagnetic in r²SCAN, unlike the real metal; the moments lower that metal by about 40 meV per Sc atom), ω-Ti (lower in r²SCAN than its usual form), fcc Ag and fcc Al.", "Our list of phases has no other structure of this formula, so none was compared."], "structure": {"cell": {"a": 4.559, "c": 6.542}, "sites": [["Sc", "1a", 0, 0, 0], ["Ti", "1d", 0.5, 0.5, 0.5], ["Ag", "4i", 0, 0.5, 0.2581], ["Al", "1b", 0, 0, 0.5], ["Al", "1c", 0.5, 0.5, 0]], "relaxed_in": "r²SCAN", "before_relaxation": {"source": "a calculated one from the Open Quantum Materials Database", "space_group": "P4/mmm", "cell": {"a": 4.567, "c": 6.512}, "sites": [["Sc", "1a", 0, 0, 0], ["Ti", "1d", 0.5, 0.5, 0.5], ["Ag", "4i", 0, 0.5, 0.256], ["Al", "1b", 0, 0, 0.5], ["Al", "1c", 0.5, 0.5, 0]]}}, "values": {"formation_energy_eV_per_atom": -0.203, "energy_above_hull_meV_per_atom": 90, "cohesive_energy_eV_per_atom": 3.63, "band_gap_eV": 0.0, "states_at_fermi_level_per_eV_per_atom": 0.3, "unenhanced_sommerfeld_coefficient_mJ_per_K2_per_mol_of_atoms": 0.71, "density_g_per_cm3": 7.06, "volume_Å3_per_atom": 17.0, "magnetic_order": "none", "dimensions_of_bonding": 3, "is_polar": false, "nearest_neighbours_Å": {"Ag–Al": 2.78, "Ti–Ag": 2.78, "Sc–Ag": 2.84}, "neighbours": {"Sc": "8 Ag at 2.84 Å and 6 Al (4 at 3.22 and 2 at 3.27 Å)", "Ti": "8 Ag at 2.78 Å and 6 Al (4 at 3.22 and 2 at 3.27 Å)", "Ag": "2 Ti at 2.78 Å, 4 Al (2 at 2.78 and 2 at 2.84 Å), 2 Sc at 2.84 Å and 5 Ag (1 at 3.17 and 4 at 3.22 Å)", "Al1": "8 Ag at 2.78 Å, 4 Ti at 3.22 Å and 2 Sc at 3.27 Å", "Al2": "8 Ag at 2.84 Å, 4 Sc at 3.22 Å and 2 Ti at 3.27 Å"}, "lowest_mixture_of_other_formulas": [{"formula": "ScAg4", "space_group": "I4/m", "share_of_atoms": 0.625, "formation_energy_eV_per_atom": -0.187, "structure_is_from": "the Materials Project"}, {"formula": "TiAl2", "space_group": "I4_1/amd", "share_of_atoms": 0.375, "formation_energy_eV_per_atom": -0.471, "structure_is_from": "the Materials Project"}], "energy_above_that_mixture_meV_per_atom": 90}, "notes_on_the_results": {"notes": ["No lower state came from starting with parallel or opposed spins."]}, "run_times": {"relaxation_and_ground_state": ["The learned potential PET-MAD, first guess at the structure, which DFT may not use (8 atoms): 19 s on 4 vCPUs (AMD EPYC).", "r²SCAN single point, 9 runs: from 9 s (8 atoms, 256 k-points, light settings) to 40 s (16 atoms, 128 k-points, spin-polarised, light settings) on 4 vCPUs (Intel Xeon), summing to 2.6 min.", "r²SCAN single point (16 atoms, 128 k-points, spin-polarised, light settings): 30 s on 16 vCPUs (Intel Xeon).", "r²SCAN relaxation (8 atoms, 256 k-points, 5 steps): 13 s on 4 vCPUs (Intel Xeon).", "r²SCAN single point with band energies (8 atoms, 360 k-points, bands at 157 k-points): 22 s on 4 vCPUs (Intel Xeon).", "Together these used 22 vCPU-minutes."]}}